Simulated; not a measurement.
{"formula": "Na3LiMo2O6", "space_group": "P-1", "property": "band gap", "method": {"name": "HSE06, without phonons or spin–orbit coupling", "program": "dft", "known_error": "In our one test on a magnet of a 4d or 5d metal HSE06's gap was about 2 eV wider than the measured one, and in 44 magnetic insulators of 3d metals it missed by 0.7 eV on average."}, "notes": ["An atomic sphere holds only a third to three quarters of a 4d or 5d ion's spin.", "Coordinates of k are in the reciprocal axes of the conventional cell.", "The remaining notes are on the crystal's structure and ground state.", "The gap in r²SCAN+U may be too narrow, but a U on Mo or W can also open a gap in a crystal that is really a metal.", "r²SCAN+U can choose the wrong magnetic order, or give one to a crystal that really has none.", "With a U, an order of the d orbitals can distort a crystal far more than it really does."], "caution": "Some of these results are doubtful; see the notes after them.", "values": {"band_gap_eV": 1.86, "gap_type": "indirect", "valence_top_at": "zone-boundary point k = (0.5, 0.5, 0)", "conduction_bottom_at": "zone-boundary point k = (0.5, 0.5, 0.5)", "least_direct_gap_eV": 1.95, "least_direct_gap_at": "zone-boundary point k = (0.5, 0.5, 0.5)", "sizes_of_the_largest_moments_within_atomic_spheres_μB": {"Mo": 1.03}}, "structure": {"cell": {"a": 5.318, "b": 5.32, "c": 5.635, "alpha": 81.05, "beta": 71.76, "gamma": 61.3}, "sites": [["Na", "1a", 0, 0, 0], ["Na", "2i", 0.3378, 0.3186, 0.0065], ["Li", "1f", 0.5, 0, 0.5], ["Mo", "2i", 0.1733, 0.6712, 0.5003], ["O", "2i", 0.0817, 0.3514, 0.6995], ["O", "2i", 0.2256, 0.9889, 0.2881], ["O", "2i", 0.417, 0.6533, 0.7138]], "relaxed_in": "r²SCAN+U (U = 2.7 eV on Mo)", "starting_structure": "a calculated one from the Alexandria database"}, "ground_state": {"method": "r²SCAN+U", "program": "dft", "energy_above_hull_meV_per_atom": 6, "band_gap_eV": 1.69, "magnetic_order": "antiferromagnetic"}, "notes_on_the_results": {"notes": ["HSE06 can hold up moments and open a false gap in a compound of a 4d or 5d metal that is really a metal, as many ruthenates and molybdates are.", "The remaining notes are on the crystal's structure and ground state.", "The crystal's relaxation began in space group C2/m with 12 atoms in the primitive cell, and didn't keep that symmetry.", "Against the structure on which the magnetic orders were first compared, the lowest one's relaxation strains the crystal by up to 1.4%.", "A U works against bonds between atoms of Mo or W, and favours moments in their place. In this crystal, atoms of Mo or W have moments, and their polyhedra share edges or faces. Not all such neighbours really bond. But if these do, their moments, their couplings and the gap may be false, and a form with shorter bonds may be more stable. An oxide may also seem much more stable than it is: of 36 with such moments, the U lowered the energy above the hull in 28, and by over 100 meV per atom in 11."]}, "run_times": {"this_property": ["HSE06 single point with band energies, 2 runs (12 atoms, 4×4×4 k-mesh, bands at 1 k-point, spin-polarised): 46 to 79 s each on 16 vCPUs (Intel Xeon).", "PBEsol+U single point, 2 runs (12 atoms, 3×3×3 k-mesh, spin-polarised): 34 to 49 s each on 4 vCPUs (Intel Xeon).", "PBEsol+U search for the lowest filling of the orbitals (12 atoms, 3×3×3 k-mesh, spin-polarised, light settings): 3.0 min on 4 vCPUs (Intel Xeon).", "Together these used 51 vCPU-minutes."]}}